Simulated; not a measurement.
{"formula": "Nb2O5", "space_group": "C2/c", "property": "a dopant's or impurity's charge states, levels and formation energy", "of": {"defect": "interstitial F"}, "series": ["Guests between the atoms in Nb2O5 (C2/c)", "F between the atoms in different crystals"], "results": {"r²SCAN": {"method": {"name": "r²SCAN supercell at one k-point, searched from several starting structures in PBEsol, with more supplied afterwards, corrected for its size, and set against HSE06's band edges, with the energies of the states that are stable or nearly so from a larger supercell of 168 atoms", "program": "VASP 6.6.1 for the supercells and the alignment of the band edges, and our DFT code for the host's permittivities, gap in HSE06 and competing phases, with our own scripts for the search, the relaxations and the size correction", "known_error": "As it's run here, against 10 measured levels of interstitials (all in Si or Ge), this method was 0.08 eV off on average, or 7% of the gap (18% at worst), where guessing mid-gap is 27% off. Any that it didn't find in the gap (2) count as at its edge. That passed our mark. The tests of the method as it's run here weren't blind: the calculation, and our rules for which values count, were refined after results on those cases had been seen, though nothing was fitted to them. Formation energies were checked only for 8 interstitial 3d metals in Si, and were 0.43 eV (16%) from measured ones on average, and mostly too low.", "formation_energies": "They are VASP's, all raised by 0.02 eV, which is our DFT code's difference from it on single points at a charge of +1, each with its own elements. That is because VASP's PAW files here are lighter. At a charge of +3 the shifted energy still lies about 0.13 eV above our DFT code's."}, "values": {"host_band_gap_in_HSE06_eV": 4.06, "stable_charges": [4, 3, 2, 1, -1], "further_charges_may_be_stable": true, "transition_levels": [{"charges": "+4/+3", "above_valence_band_eV": 0.91, "below_conduction_band_eV": 3.15}, {"charges": "+3/+2", "above_valence_band_eV": 1.09, "below_conduction_band_eV": 2.97}, {"charges": "+2/+1", "above_valence_band_eV": 1.47, "below_conduction_band_eV": 2.59}, {"charges": "+1/-1", "above_valence_band_eV": 2.25, "below_conduction_band_eV": 1.81}], "formation_energy_with_fermi_level_at_valence_band_top_eV": {"+4": -3.02, "+3": -2.11, "+2": -1.02, "+1": 0.44, "0": 3.47, "-1": 4.95}, "formation_energy_with_fermi_level_in_mid_gap_eV": 2.47, "growth_for_these_energies": {"favours_the_defect": "most", "chemical_potentials_from_elements_at_0_K_eV": {"F": -2.84}, "in_equilibrium_with": ["O₂ gas at 1000 K and 1 bar", "solid NbO₂F from our own calculations"]}, "unpaired_electrons": {"+4": 1, "+3": 2, "+2": 1, "+1": 0, "-1": 0}}, "bader_charges": {"method": "Bader's partition of r²SCAN's density in our DFT code, on VASP's structures and spins, in units of e. They are usually much smaller than formal charges.", "by_the_cell's_charge": {"+5": {"guest": -0.71, "nearest_neighbours": [{"element": "Nb", "count": 2, "mean_charge": 2.95, "in_the_perfect_crystal": 2.88}]}, "+4": {"guest": -0.72, "nearest_neighbours": [{"element": "Nb", "count": 2, "mean_charge": 2.95, "in_the_perfect_crystal": 2.88}, {"element": "O", "count": 1, "mean_charge": 0.16, "in_the_perfect_crystal": -1.08}]}, "+3": {"guest": -0.73, "nearest_neighbours": [{"element": "Nb", "count": 2, "mean_charge": 2.94, "in_the_perfect_crystal": 2.88}]}, "+2": {"guest": -0.73, "nearest_neighbours": [{"element": "Nb", "count": 2, "mean_charge": 2.91, "in_the_perfect_crystal": 2.88}, {"element": "O", "count": 1, "mean_charge": -0.2, "in_the_perfect_crystal": -1.08}]}, "+1": {"guest": -0.74, "nearest_neighbours": [{"element": "Nb", "count": 2, "mean_charge": 2.9, "in_the_perfect_crystal": 2.88}]}, "−1": {"guest": -0.74, "nearest_neighbours": [{"element": "Nb", "count": 3, "mean_charge": 2.87, "in_the_perfect_crystal": 2.88}, {"element": "O", "count": 4, "mean_charge": -1.11, "in_the_perfect_crystal": -1.14}]}}}, "second_code": {"method": "Our DFT code repeated the stable states in r²SCAN as single points on VASP's structures and spins, with its own PAW files and its own energies of the elements. It then searched each for a lower electronic state, with the spin free and the atoms held. The structures, the band edges, any change in a larger supercell and any hydrogen-like estimate are taken from the first calculation, so those aren't checked.", "levels_above_valence_band": {"(+4/+3)": {"VASP_eV": 0.91, "dft_eV": 0.83, "difference_as_percent_of_the_gap": -2.1}, "(+3/+2)": {"VASP_eV": 1.09, "dft_eV": 1.12, "difference_as_percent_of_the_gap": 0.6}, "(+2/+1)": {"VASP_eV": 1.47, "dft_eV": 1.57, "difference_as_percent_of_the_gap": 2.7}, "(+1/−1)": {"VASP_eV": 2.25, "dft_eV": 2.23, "difference_as_percent_of_the_gap": -0.5}}, "formation_energy_from_the_elements_in_mid_gap": {"VASP_eV": -0.38, "dft_eV": -0.36, "difference_as_percent": 4.7}, "search_by_charge": {"+5": "It found no state more than 0.05 eV lower.", "+4": "It found no state more than 0.05 eV lower.", "+3": "It found no state more than 0.05 eV lower.", "+2": "It found no state more than 0.05 eV lower.", "+1": "It found no state more than 0.05 eV lower.", "−1": "It found no state more than 0.05 eV lower."}}, "g0w0": {"method": "Our DFT code ran G₀W₀ from r²SCAN, without spin–orbit coupling, on the host's own cell, with a k-mesh of 3×3×3, and on the defect's closed shells, with the supercell's 70 sites and one k-point. A closed shell's quasiparticle gives the level with the atoms held, and our own code corrects that for the cell's size, taking its charge as a point. VASP's energy of the relaxation that follows is added where an electron leaves, and subtracted where one arrives. A level that takes several electrons at once is the mean of its steps. These levels weren't converged in the cell's size or checked against measurements, and a d or f level can depend strongly on the functional from which G₀W₀ starts.", "host's_gap_eV": 4.08, "levels": {"(+2/+1)": {"r²SCAN's_level_as_percent_of_HSE06's_gap": 36, "as_percent_of_its_gap": 26, "steps": [{"from_charge": 1, "to_charge": 2, "G₀W₀'s_level_with_the_atoms_held_eV": -0.04, "change_in_a_larger_supercell_eV": -0.09}]}}}}, "HSE06": {"method": {"name": "HSE06 supercell at one k-point, with the atoms relaxed from where r²SCAN left them after a search in PBEsol, and also from where the other hybrid did, and from the structures that were supplied afterwards, and corrected for its size, with r²SCAN's changes of energy in a larger supercell of 168 atoms", "program": "Our DFT code, after the semilocal runs in VASP 6.6.1, with our own scripts for the search, the relaxations and the size correction", "known_error": "As it's run here, against 9 measured levels of interstitials (all in Si or Ge), this method was 0.13 eV off on average, or 12% of the gap (28% at worst), where guessing mid-gap is 26% off. Any that it didn't find in the gap (2) count as at its edge. That missed our pass mark, since it lacked over a fifth of the levels. It gave no value for 1 more. The tests of the method as it's run here weren't blind: the calculation, and our rules for which values count, were refined after results on those cases had been seen, though nothing was fitted to them."}, "values": {"host_band_gap_eV": 4.08, "stable_charges": [4, 3, 2, 1, -1], "transition_levels": [{"charges": "+4/+3", "above_valence_band_eV": 1.03, "below_conduction_band_eV": 3.05}, {"charges": "+3/+2", "above_valence_band_eV": 1.12, "below_conduction_band_eV": 2.96}, {"charges": "+2/+1", "above_valence_band_eV": 1.67, "below_conduction_band_eV": 2.41}, {"charges": "+1/-1", "above_valence_band_eV": 2.32, "below_conduction_band_eV": 1.76}]}}, "DD-RSH-CAM": {"method": {"name": "DD-RSH-CAM supercell at one k-point, with the atoms relaxed from where r²SCAN left them after a search in PBEsol, and also from where the other hybrid did, and from the structures that were supplied afterwards, and corrected for its size, with r²SCAN's changes of energy in a larger supercell of 168 atoms", "program": "Our DFT code, after the semilocal runs in VASP 6.6.1, with our own scripts for the search, the relaxations and the size correction", "known_error": "As it's run here, against 9 measured levels of interstitials (all in Si or Ge), this method was 0.23 eV off on average, or 20% of the gap (54% at worst), and mostly too high, where guessing mid-gap is 26% off. Any that it didn't find in the gap (2) count as at its edge. That missed our pass mark, since it lacked over a fifth of the levels. It gave no value for 1 more. The tests of the method as it's run here weren't blind: the calculation, and our rules for which values count, were refined after results on those cases had been seen, though nothing was fitted to them."}, "values": {"host_band_gap_eV": 4.82, "stable_charges": [4, 3, 2, 1, -1], "further_charges_may_be_stable": true, "transition_levels": [{"charges": "+4/+3", "above_valence_band_eV": 1.38, "below_conduction_band_eV": 3.44}, {"charges": "+3/+2", "above_valence_band_eV": 1.86, "below_conduction_band_eV": 2.96}, {"charges": "+2/+1", "above_valence_band_eV": 2.38, "below_conduction_band_eV": 2.44}, {"charges": "+1/-1", "above_valence_band_eV": 2.9, "below_conduction_band_eV": 1.92}]}}}, "formation_energy_from_the_elements_in_mid_gap": {"about": "The guest comes from its element at 0 K, and any atom that it replaces returns to its own, so no compound limits their chemical potentials. The Fermi level is in the middle of HSE06's gap, and each method has its own lowest charge there. The elements have r²SCAN's structures and magnetic orders in each method, but for weak moments and moves worth under 0.05 eV, and any change that r²SCAN found in a larger supercell is added in each. Unless it's noted otherwise, the r²SCAN and rev-vdW-DF2 values are VASP's, shifted by our DFT code's difference from it on single points in r²SCAN. The HSE06 value comes from the same code and supercells as its levels, with no dispersion forces. The rev-vdW-DF2 value comes from single points in VASP on r²SCAN's structures and spins, at each charge within 0.5 eV of the lowest in r²SCAN. HSE06's and rev-vdW-DF2's formation energies haven't been checked against measurements.", "r²SCAN": {"program": "VASP, shifted towards our DFT code", "charge": 1, "energy_eV": -0.36}, "HSE06": {"program": "our DFT code", "charge": 1, "energy_eV": -0.2, "by_charge_with_fermi_level_at_valence_band_top_eV": {"+4": -6.07, "+3": -5.03, "+2": -3.91, "+1": -2.25, "−1": 2.39}}, "rev-vdW-DF2": {"program": "VASP, shifted towards our DFT code", "charge": 1, "energy_eV": -0.4}, "agreement": {"on_the_sign": "they agree", "spread_eV": 0.2, "spread_as_percent_of_the_mean_size": 62}}, "explaining_quantities": {"about": "These are for the first supercell, and the charges that came out stable, except those whose energy is only an estimate. Each functional relaxes from the last one's structure, and stops once it's predicted to gain under 8 meV more (16 in r²SCAN, after its first step), so distances may be a few hundredths of an Å off its own minimum, or still the last one's. One k-point can split bonds that should be equal, by as much as 6% for a soft centre in a narrow gap, and so a splitting of that size doesn't show a real distortion. A guest's move off its site may be false too. Orbitals are Kohn–Sham ones at the supercell's one k-point, which misses the band edges, and count from that functional's own valence-band top with no correction for the cell's charge, so they aren't transition levels. The nearest atoms needn't all be bonded.", "host_band_edges_on_r²SCAN's_structure_with_the_mean_potentials_aligned": {"r²SCAN": {"valence_band_top_eV": 0.0, "conduction_band_bottom_eV": 3.01}, "HSE06": {"valence_band_top_eV": -0.7, "conduction_band_bottom_eV": 3.36}}, "host_static_permittivity_in_r²SCAN_principal_values": [17.1, 30.3, 58.0], "r²SCAN": {"moments_and_shares": "within VASP's atomic spheres", "by_charge": {"+5": {"is_settled": false, "nearest_atoms_Å": {"Nb": [2.01, 2.18], "O": [2.53, 2.55]}, "largest_move_of_a_host_atom_Å": 2.41, "the_cell's_moment_μB": 0, "highest_filled_orbital": {"eV": -0.1, "percent_on_the_guest": 0}, "lowest_empty_orbital": {"eV": 0.57, "percent_on_the_guest": 0}}, "+4": {"nearest_atoms_Å": {"Nb": [2.04, 2.16], "O": [2.39, 2.56]}, "largest_move_of_a_host_atom_Å": 2.31, "the_cell's_moment_μB": 1, "moment_on_the_guest_μB": 0.01, "highest_filled_orbital": {"eV": 0.14, "percent_on_the_guest": 1}, "lowest_empty_orbital": {"eV": 1.59, "percent_on_the_guest": 1}}, "+3": {"nearest_atoms_Å": {"Nb": [2.05, 2.17], "O": [2.63, 2.73]}, "largest_move_of_a_host_atom_Å": 2.8, "the_cell's_moment_μB": 2, "moment_on_the_guest_μB": 0.0, "highest_filled_orbital": {"eV": -0.09, "percent_on_the_guest": 0}, "lowest_empty_orbital": {"eV": 1.38, "percent_on_the_guest": 0}}, "+2": {"nearest_atoms_Å": {"Nb": [2.06, 2.18], "O": [2.44, 2.56]}, "largest_move_of_a_host_atom_Å": 2.13, "the_cell's_moment_μB": 1, "moment_on_the_guest_μB": 0.0, "highest_filled_orbital": {"eV": 0.03, "percent_on_the_guest": 2}, "lowest_empty_orbital": {"eV": 1.8, "percent_on_the_guest": 0}}, "+1": {"no_atom_moved_in_this_functional": true, "nearest_atoms_Å": {"Nb": [2.04, 2.15], "O": [2.59, 2.62]}, "largest_move_of_a_host_atom_Å": 2.6, "the_cell's_moment_μB": 0, "highest_filled_orbital": {"eV": 0.1, "percent_on_the_guest": 0}, "lowest_empty_orbital": {"eV": 3.04, "percent_on_the_guest": 0}}, "-1": {"no_atom_moved_in_this_functional": true, "nearest_atoms_Å": {"Nb": [2.14, 2.22, 2.48], "O": [2.23, 2.24, 2.27, 2.61, 2.62]}, "largest_move_of_a_host_atom_Å": 0.83, "the_cell's_moment_μB": 0, "highest_filled_orbital": {"eV": 0.22, "percent_on_the_guest": 9}, "lowest_empty_orbital": {"eV": 3.12, "percent_on_the_guest": 0}}}}, "HSE06": {"moments_and_shares": "Hirshfeld's and Voronoi's, in our DFT code", "by_charge": {"+4": {"nearest_atoms_Å": {"Nb": [2.02, 2.16], "O": [2.45, 2.54]}, "largest_move_of_a_host_atom_Å": 2.36, "the_cell's_moment_μB": 1, "moment_on_the_guest_μB": 0.01, "highest_filled_orbital": {"eV": -0.01, "percent_on_the_guest": 0}, "lowest_empty_orbital": {"eV": 2.94, "percent_on_the_guest": 1}}, "+3": {"nearest_atoms_Å": {"Nb": [2.02, 2.18], "O": [2.6, 2.68]}, "largest_move_of_a_host_atom_Å": 2.74, "the_cell's_moment_μB": 2, "moment_on_the_guest_μB": 0.0, "highest_filled_orbital": {"eV": -0.13, "percent_on_the_guest": 0}, "lowest_empty_orbital": {"eV": 2.93, "percent_on_the_guest": 0}}, "+2": {"nearest_atoms_Å": {"Nb": [2.03, 2.17], "O": [2.44, 2.55]}, "largest_move_of_a_host_atom_Å": 2.13, "the_cell's_moment_μB": 1, "moment_on_the_guest_μB": 0.0, "highest_filled_orbital": {"eV": -0.09, "percent_on_the_guest": 1}, "lowest_empty_orbital": {"eV": 3.24, "percent_on_the_guest": 1}}, "+1": {"nearest_atoms_Å": {"Nb": [2.02, 2.13], "O": [2.55, 2.58]}, "largest_move_of_a_host_atom_Å": 2.55, "the_cell's_moment_μB": 0, "highest_filled_orbital": {"eV": 0.14, "percent_on_the_guest": 0}, "lowest_empty_orbital": {"eV": 4.22, "percent_on_the_guest": 0}}, "-1": {"nearest_atoms_Å": {"Nb": [2.06, 2.21], "O": [2.21, 2.22, 2.23]}, "largest_move_of_a_host_atom_Å": 0.74, "the_cell's_moment_μB": 0, "highest_filled_orbital": {"eV": 0.11, "percent_on_the_guest": 6}, "lowest_empty_orbital": {"eV": 4.27, "percent_on_the_guest": 0}}}}, "DD-RSH-CAM": {"moments_and_shares": "Hirshfeld's and Voronoi's, in our DFT code", "by_charge": {"+5": {"is_settled": false, "nearest_atoms_Å": {"Nb": [1.97, 2.18], "O": [2.47, 2.51]}, "largest_move_of_a_host_atom_Å": 2.37, "the_cell's_moment_μB": 0, "highest_filled_orbital": {"eV": -0.14, "percent_on_the_guest": 0}, "lowest_empty_orbital": {"eV": 3.01, "percent_on_the_guest": 0}}, "+4": {"nearest_atoms_Å": {"Nb": [2.02, 2.15], "O": [2.46, 2.54]}, "largest_move_of_a_host_atom_Å": 2.41, "the_cell's_moment_μB": 1, "moment_on_the_guest_μB": 0.0, "highest_filled_orbital": {"eV": -0.1, "percent_on_the_guest": 0}, "lowest_empty_orbital": {"eV": 4.07, "percent_on_the_guest": 1}}, "+3": {"nearest_atoms_Å": {"Nb": [2.01, 2.17], "O": [2.59, 2.66]}, "largest_move_of_a_host_atom_Å": 2.74, "the_cell's_moment_μB": 2, "moment_on_the_guest_μB": 0.0, "highest_filled_orbital": {"eV": -0.13, "percent_on_the_guest": 0}, "lowest_empty_orbital": {"eV": 4.22, "percent_on_the_guest": 0}}, "+2": {"nearest_atoms_Å": {"Nb": [2.02, 2.16], "O": [2.44, 2.52]}, "largest_move_of_a_host_atom_Å": 2.13, "the_cell's_moment_μB": 1, "moment_on_the_guest_μB": 0.0, "highest_filled_orbital": {"eV": -0.1, "percent_on_the_guest": 1}, "lowest_empty_orbital": {"eV": 4.47, "percent_on_the_guest": 1}}, "+1": {"nearest_atoms_Å": {"Nb": [2.01, 2.12], "O": [2.53, 2.56]}, "largest_move_of_a_host_atom_Å": 2.52, "the_cell's_moment_μB": 0, "highest_filled_orbital": {"eV": 0.07, "percent_on_the_guest": 0}, "lowest_empty_orbital": {"eV": 4.99, "percent_on_the_guest": 0}}, "-1": {"nearest_atoms_Å": {"Nb": [2.01, 2.2], "O": [2.19, 2.21, 2.21]}, "largest_move_of_a_host_atom_Å": 0.68, "the_cell's_moment_μB": 0, "highest_filled_orbital": {"eV": 0.05, "percent_on_the_guest": 4}, "lowest_empty_orbital": {"eV": 5.04, "percent_on_the_guest": 0}}}}}, "structure": {"host": {"relaxed_in": "r²SCAN", "relaxed_by": "our DFT code", "cell": {"a": 12.795, "b": 4.893, "c": 5.577, "beta": 104.55}, "sites": [["Nb", "8f", 0.1403, 0.2423, 0.2512], ["O", "4e", 0, 0.1056, 0.25], ["O", "8f", 0.1099, 0.4453, 0.9734], ["O", "8f", 0.2055, 0.07, 0.6279]], "starting_structure": "a measured one from the Crystallography Open Database"}, "defect_in_r²SCAN": {"supercell_vectors_Å": [[6.397, -7.339, 0.03], [-7.823, -2.446, 5.362], [-4.971, -7.339, -5.421]], "the_16_nearest_atoms_from_the_guest_by_charge_Å": {"+5, not settled": [["Nb", 0.0, -1.11, 1.67], ["Nb", 0.69, 1.75, -1.11], ["O", -2.33, 0.76, 0.64], ["O", 2.39, 0.75, -0.48], ["O", -0.99, 0.88, 2.39], ["O", 1.59, 0.08, 2.25], ["O", 0.88, 2.45, 0.91], ["O", -1.18, 2.29, -1.04], ["O", 0.91, -2.5, 0.86], ["O", 0.58, 0.71, -2.65], ["O", -1.85, -1.5, 1.55], ["O", -1.1, -2.49, -1.18], ["O", 1.65, -1.7, -1.81], ["O", -2.13, 1.28, 1.84], ["O", -2.22, 0.09, -2.26], ["Nb", 2.7, 1.59, 1.59]], "+4": [["Nb", -0.06, -1.08, 1.73], ["Nb", 0.72, 1.62, -1.23], ["O", -2.09, -0.49, -1.06], ["O", 2.42, 0.64, -0.55], ["O", 0.95, 2.38, 0.83], ["O", -2.68, 0.41, -0.14], ["O", -0.79, 0.61, 2.59], ["O", 0.94, -2.49, 0.84], ["O", -1.83, -1.64, 1.36], ["O", 1.75, -0.08, 2.2], ["O", -1.13, 2.29, -1.19], ["O", 0.65, 0.57, -2.72], ["O", 1.65, -1.78, -1.86], ["O", -2.08, 0.06, -2.25], ["O", -1.16, -2.65, -1.35], ["Nb", 2.73, 1.45, 1.48]], "+3": [["Nb", 0.05, -1.09, 1.74], ["Nb", 0.82, 1.61, -1.21], ["O", 2.5, 0.64, -0.52], ["O", -1.03, 2.25, -1.14], ["O", 1.04, 2.38, 0.85], ["O", -2.69, 0.56, 0.25], ["O", -1.74, -1.61, 1.47], ["O", -0.59, 0.61, 2.67], ["O", 1.06, -2.49, 0.85], ["O", 0.75, 0.56, -2.7], ["O", 1.86, -0.07, 2.2], ["O", -2.32, 1.24, 1.25], ["O", -0.99, -2.54, -1.24], ["O", 1.78, -1.8, -1.85], ["O", -2.09, 0.06, -2.36], ["Nb", 2.82, 1.5, 1.53]], "+2": [["Nb", 0.1, 0.88, -1.86], ["Nb", -0.66, -1.87, 0.91], ["O", 0.97, -1.1, -1.95], ["O", -2.39, -0.88, 0.29], ["O", -0.55, -0.88, 2.5], ["O", -0.87, 2.32, -1.07], ["O", -1.62, 1.56, 1.61], ["O", 1.17, -2.43, 0.87], ["O", 1.18, 2.41, 0.95], ["O", -1.58, -0.19, -2.42], ["O", -0.89, -2.56, -1.08], ["O", 1.89, 1.45, -1.69], ["O", 2.26, -0.23, 2.13], ["O", 3.01, -0.77, -0.56], ["Nb", -0.62, 3.12, 1.0], ["O", 1.0, -0.62, -3.17]], "+1": [["Nb", -0.01, -1.07, 1.74], ["Nb", 0.76, 1.61, -1.21], ["O", -1.76, -1.72, 0.79], ["O", 2.48, 0.64, -0.52], ["O", 0.99, 2.33, 0.86], ["O", -1.06, 2.25, -1.17], ["O", 1.75, -0.1, 2.17], ["O", -0.78, 0.58, 2.62], ["O", 0.95, -2.5, 0.88], ["O", 0.71, 0.55, -2.7], ["O", -2.88, 0.62, 0.34], ["O", 1.73, -1.79, -1.86], ["O", -1.06, -2.64, -1.38], ["O", -2.13, 0.01, -2.34], ["Nb", -2.85, 1.58, -1.22], ["O", -1.84, -1.97, 2.25]], "-1": [["Nb", -0.96, -1.43, -1.27], ["Nb", -1.57, 0.79, 1.36], ["O", 0.09, 0.29, 2.21], ["O", 0.89, -1.02, -1.78], ["O", -2.19, 0.02, -0.62], ["Nb", 1.82, 0.85, 1.46], ["O", -0.99, 2.4, 0.25], ["O", 1.83, 1.86, -0.07], ["O", -0.97, -2.49, 0.2], ["O", 2.81, -0.7, 0.75], ["O", -0.25, 1.8, -2.45], ["Nb", 2.61, -1.53, -1.32], ["O", -2.68, -0.68, 2.04], ["O", 1.85, -3.05, -0.14], ["O", -1.33, -0.68, -3.33], ["O", 1.1, -2.48, 2.57]]}}}, "notes": {"on all the methods": ["Charges from +5 to −1 were calculated, in a supercell of 70 atoms whose images lie 9.7 Å apart. There, at one mean-value k-point, away from Γ, VASP relaxed 140 defect structures with PBEsol, and then, with r²SCAN, the best at each charge that the defect held. A relaxation stops, often at its first step in the second functional, once it is predicted to gain under 4 meV more in the first or 8 meV in the second (16 after its first step), and that gain is counted. One that runs out of steps may have up to 50 meV left. The size correction (after Kumagai and Oba) uses a static permittivity of 17 to 58 by axis. Of the structures in PBEsol, 72 began from random places, at charges of +5, +4, +3, +2, +1 and −1, and 23 of these came to no usable end. Where PBEsol left other forms near the best there, the lowest few were relaxed in r²SCAN too. Last, six in PBEsol began from the best structure of a nearby charge. That stage, with its finds carried to nearby charges, lowered the first supercell's own state by 0.37 eV at +5, 0.28 eV at +4, 0.23 eV at +3 and 0.12 eV at +1. Since the first supercell's size can decide between close structures, three more of them, at charges of +4 and −1, were relaxed in r²SCAN in a larger one too. No clearly lower state came of that. After all that, one more structure was supplied, since other runs of ours suggested a lower state or a further stable charge. At +1 there was one that we had reached by relaxations, at this charge or others, from a starting structure with the guest in a host atom's place and that atom beside it. That one was relaxed in r²SCAN in the first supercell and, if it was sound there, in the larger one, which decides. That lowered r²SCAN's own state by 0.40 eV at +1. Each form that we had reached so was also tried in PBEsol at any nearby charge where it seemed promising, and only the best were supplied.", "But for what was supplied, only its likeliest places and some random ones were calculated, so a lower one may have been missed.", "A guest that takes a host atom's site, and leaves that atom between the others, can count as this defect too, but the search often misses such forms. The values aren't compared with those of the two as separate defects, which may cost less.", "Only the nearest neighbours are listed, so longer bonds may be left out.", "Every value leaves out spin–orbit coupling, which in r²SCAN hardly changes the host's gap.", "The host was relaxed with its symmetry kept. On a coarser k-mesh that both codes took, VASP's gap with the supercell's PAW files differs from our DFT code's in HSE06 by −0.085 eV (−2.1%), and in DD-RSH-CAM by −0.088 eV (−1.8%). The conduction-band bottom is set by our DFT code's gap, so depths below it from VASP's cells would change by as much against VASP's own.", "DD-RSH-CAM's share of exact exchange comes from the electronic permittivity in r²SCAN, and wasn't made self-consistent. Fitted to the screening in the random-phase approximation on r²SCAN's bands, its inverse range is 1.41 Å⁻¹.", "The search can still miss a lower structure. In 91 settled defects of a random sample, twelve further random starting structures at each charge that they held lowered the least energy at some Fermi level by over 0.1 eV in 11, in r²SCAN's first supercell. The median of those falls was 0.4 eV (17% of the gap), and the largest 1.9 eV. Counting unstable charges too, 27 of 424 states fell by over 0.1 eV. This record's values include no such further random structures.", "At a charge of +5, +4, +3 and +1, the stage with random starts replaced the search's earlier state, for a gain of under 0.5 eV. That earlier state may not have gone on to any larger supercell or hybrid, where it could be the lower. ", "To scale any error here, 0.1 eV is 2.5% of this crystal's gap in HSE06. The tests and other runs of ours that the methods' notes cite mostly used earlier builds of the programs."], "on r²SCAN": ["Aligned by the mean electrostatic potential, HSE06's valence-band top lies 0.70 eV below r²SCAN's, and its conduction-band bottom 0.35 eV above r²SCAN's, whose gap is 3.01 eV with the supercell's settings. Unless it is said below, a deep level stays put while those edges move, so its depth changes by that edge's shift.", "With r²SCAN, VASP also relaxed the states that are stable or nearly so in a larger supercell, of 168 atoms whose images lie 12.8 Å apart, and corrected them likewise. That changed their energies by +0.44 eV at +4, +0.19 eV at +3, +0.12 eV at +2, +0.03 eV at +1, +0.04 eV at 0 and +0.05 eV at −1. One more state was run in that cell, but at a charge of +5, not every run there finished and came to rest, so its energy is less sure. The results include those changes, while the structures are the first cell's. Any other charge takes the change of the nearest one that was repeated. Counting from the valence-band top, the first cell alone gave (+5/+4) at 0.49 eV; (+4/+3) at 1.16 eV; (+3/+2) at 1.16 eV; (+2/+1) at 1.56 eV; (+1/−1) at 2.24 eV. Not all of that is settled. A still larger cell might move (+4/+3) by up to as much again, either way.", "The level (+1/−1) takes more than one electron at once (negative U), and there the charge 0 lies 0.77 eV higher.", "At a charge of −1, it has 3 Nb at 2.14 to 2.48 Å and 4 O at 2.23 to 2.61 Å, and one O atom has moved 0.8 Å away from it. At a charge of +1, it has 2 Nb at 2.04 to 2.15 Å, and one O atom has moved 2.6 Å away from it, and two O have formed a bond of 1.48 Å. At a charge of +2, with one unpaired electron and 86% of the atoms' spin on two O, it has 2 Nb at 2.06 to 2.18 Å and 1 O at 2.44 Å, and one O atom has moved 2.1 Å away from it, and two O have formed a bond of 1.31 Å. At a charge of +3, with two unpaired electrons and 81% of the atoms' spin on two O, it has 2 Nb at 2.05 to 2.17 Å, and one O atom has moved 2.8 Å away from it, and two O have formed a bond of 1.26 Å. At a charge of +4, with one unpaired electron and 70% of the atoms' spin on two O, it has 2 Nb at 2.04 to 2.16 Å and 1 O at 2.39 Å, and one O atom has moved 2.3 Å away from it, and two O have formed a bond of 1.31 Å.", "From its element at 0 K, whatever else that would form, it costs 2.84 eV less.", "At a charge of +5 the correction for the cell's size is 1.1 eV. It takes the charge as a point, and hasn't been tested here at so high a charge, so what rests on that state is less sure than usual.", "At a charge of +5, some of the holes are in a bond between the host's own O atoms. In r²SCAN the lowest such bond that we found in the perfect crystal, calculated likewise, has its own level (+2/0) 0.82 eV above the valence-band top. The defect's state in r²SCAN lies 0.33 eV higher than it would with such holes in such bonds far away (by that bond's energy in the first supercell), so that method counts no charge from +5 up. Whether a charge more positive than +4 is stable isn't known, since that turns on an energy that this method can't give.", "These numbers aren't settled, and are only for information. With the Fermi level at the valence-band top, the formation energy came out at −3.51 eV at a charge of +5. Counted from the valence-band top, the runs put the level (+5/+4) at 0.49 eV.", "F₂ and O₂ are taken as no richer than at 1000 K and 1 bar, and all else is at 0 K. With the Fermi level less than 0.76 eV above the valence-band top its energy is below zero, so it would form until it had pushed the Fermi level back.", "The charge +3 is stable by only 0.09 eV, which is within this method's error, so it may not be stable at all. In such a compound of Nb, HSE06's gap may be too wide as well as too narrow, and the levels' depths err with it. The edges' error also passes into the formation energies of charged states, and of those with a shallow or localised carrier.", "At a charge of +4, some of the holes are in a bond between the host's own O atoms. In r²SCAN the lowest such bond that we found in the perfect crystal, calculated likewise, has its own level (+2/0) 0.82 eV above the valence-band top. To move two of the defect's holes into one far away would cost 0.36 eV at +4. The perfect crystal wasn't tried with several such bonds, which may attract each other, so a level at which a second one forms may still be the host's.", "The chemical potentials rest on energies at 0 K in r²SCAN, by our DFT code, of the elements, the host and any competing phases, each relaxed within its symmetry and searched for lower magnetic states in small cells. Those phases were picked from lists of known and predicted crystals by earlier calculations and learned potentials' estimates, so one may have been missed. Unmeasured cells that seem to be only the host with a little of the guest weren't counted.", "The potentials depend on a compound of which our lists have no measured structure. If it isn't really so stable, the defect would usually cost less.", "Between the charges +5 and +4 this F's Bader charge changes by only 0.01 e, so the carriers that make that difference probably lie mostly on the host's atoms.", "Between the charges +4 and +3 this F's Bader charge changes by only 0.01 e, so the carriers that make that difference probably lie mostly on the host's atoms.", "Between the charges +3 and +2 this F's Bader charge changes by only 0.01 e, so the carriers that make that difference probably lie mostly on the host's atoms.", "Between the charges +2 and +1 this F's Bader charge changes by only 0.01 e, so the carriers that make that difference probably lie mostly on the host's atoms.", "Between the charges +1 and −1 this F's Bader charge changes by only 0.01 e, so the carriers that make that difference probably lie mostly on the host's atoms.", "At a charge of +5, +4, +3, +2 and +1 it has in effect taken one O's site in the first supercell, so the atom without a site is the host's."], "on HSE06": ["Our DFT code then relaxed the perfect cell and eleven of the defect's structures in HSE06, on the same lattice. The valence-band top and the gap of 4.08 eV are HSE06's by our DFT code for the crystal's own cell, whose atoms were relaxed likewise, but on a k-mesh and with its symmetry kept. That widened the gap by 0.02 eV.", "At each structure's end our DFT code searched for a lower electronic state, with the net spin free. The atoms were held in that search, so it can miss a state that is lower only once they have moved. For the states that count it found none more than 0.03 eV lower.", "At a charge of +5 the defect was also relaxed from the structure and spin that it has in DD-RSH-CAM, which gave no clearly lower state that it holds tightly. Last, this hybrid relaxed the defect straight from each supplied structure. At +1 that gave the state that counts, whose gain on relaxing is from there.", "With r²SCAN, VASP also relaxed the states that are stable or nearly so in a larger supercell, of 168 atoms whose images lie 12.8 Å apart, and corrected them likewise. That changed their energies by +0.44 eV at +4, +0.19 eV at +3, +0.12 eV at +2, +0.03 eV at +1, +0.04 eV at 0 and +0.05 eV at −1. One more state was run in that cell, but at a charge of +5, not every run there finished and came to rest, so its energy is less sure. HSE06 wasn't run in that cell, and its energies at those charges are given the same changes. A still larger cell might move a level by up to as much again, either way. Any other charge takes the change of the nearest one that was repeated.", "As the Fermi level rises through the gap, the defect's charge goes from +4 to +3, then +2, then +1, then −1. (+4/+3) lies 1.03 eV above the valence-band top and 3.05 eV below the conduction-band bottom. (+3/+2) lies 1.12 eV above the valence-band top and 2.96 eV below the conduction-band bottom. (+2/+1) lies 1.67 eV above the valence-band top and 2.41 eV below the conduction-band bottom. (+1/−1) lies 2.32 eV above the valence-band top and 1.76 eV below the conduction-band bottom. It takes more than one electron at once (negative U), and there the charge 0 lies 0.87 eV higher.", "Counting from the valence-band top, the study from r²SCAN's energies, in HSE06's gap of 4.06 eV on r²SCAN's structure, has (+5/+4) at 0.49 eV; (+4/+3) at 0.91 eV; (+3/+2) at 1.09 eV; (+2/+1) at 1.47 eV; (+1/−1) at 2.25 eV. Not all of that study's levels are settled.", "At a charge of −1, it has 2 Nb at 2.06 to 2.21 Å and 3 O at 2.22 Å, and one O atom has moved 0.7 Å away from it. At a charge of +1, it has 2 Nb at 2.02 to 2.13 Å, and one O atom has moved 2.5 Å away from it, and two O have formed a bond of 1.43 Å. At a charge of +2, with one unpaired electron and 91% of the atoms' spin on two O, it has 2 Nb at 2.03 to 2.17 Å and 1 O at 2.44 Å, and one O atom has moved 2.1 Å away from it, and two O have formed a bond of 1.30 Å. At a charge of +3, with two unpaired electrons and 89% of the atoms' spin on two O, it has 2 Nb at 2.02 to 2.18 Å, and one O atom has moved 2.7 Å away from it, and two O have formed a bond of 1.19 Å. At a charge of +4, with one unpaired electron and 90% of the atoms' spin on three O, it has 2 Nb at 2.02 to 2.16 Å and 1 O at 2.45 Å, and one O atom has moved 2.4 Å away from it, and two O have formed a bond of 1.31 Å.", "At a charge of +5 it can rearrange, but the best such structure that was found misses being stable by 0.02 eV where it comes nearest: it has 2 Nb at 1.99 to 2.18 Å, and 2 O atoms have moved 1.9 to 2.3 Å off their sites, and two O have formed a bond of 1.21 Å.", "The defect's own relaxation in HSE06 gained 0.54 eV at +5, 0.46 eV at +4, 0.51 eV at +3, 0.13 eV at +2, 0.11 eV at +1, 0.22 eV at 0 and 0.14 eV at −1.", "The charge +3 is stable by only 0.05 eV, which is within this method's error, so it may not be stable at all. In such a compound of Nb, HSE06's gap may be too wide as well as too narrow, and the levels' depths err with it.", "The search can miss holes that are trapped on separate anions, and the hybrid was given a further start for them only where its notes say so, on one choice of atoms. So a state with several holes may lie lower than any here, by some tenths of an eV or more, which would move or add levels on the valence band's side.", "At a charge of +4, some of the holes are in a bond between the host's own O atoms. In HSE06 the lowest such bond that we found in the perfect crystal, calculated likewise, has its own level (+2/0) 0.92 eV above the valence-band top. To move two of the defect's holes into one far away would cost 0.32 eV at +4. The perfect crystal wasn't tried with several such bonds, which may attract each other, so a level at which a second one forms may still be the host's.", "At a charge of +4, +3, +2 and +1 it has in effect taken one O's site in the first supercell, so the atom without a site is the host's."], "on DD-RSH-CAM": ["Our DFT code then relaxed the perfect cell and eleven of the defect's structures in DD-RSH-CAM, on the same lattice. The perfect cell's atoms moved by up to 0.15 Å, which gained 1.88 eV, and the defect's structures were given the same moves beforehand. The valence-band top and the gap of 4.82 eV are DD-RSH-CAM's by our DFT code for the crystal's own cell, whose atoms were relaxed likewise, but on a k-mesh and with its symmetry kept. That hardly changed the gap. DD-RSH-CAM's share of exact exchange falls from 100% at short range to 18% at long range, which is the inverse of the crystal's electronic permittivity, and is half way between at 0.3 Å. Where a band edge is made of d levels whose shell isn't full, DD-RSH-CAM's gap can be far too wide: by 1 to 3 eV in the monoxides from MnO to NiO (Liu et al., 2020, J. Phys.: Condens. Matter 32, 015502). In our tests it is 0.7 eV too wide in TiO₂, whose shell is empty, and in LiCoO₂, whose cobalt has no moment, it is 6.5 eV where HSE06 gives 4.2.", "At a charge of +5, some of the holes are in a bond between the host's own O atoms. In DD-RSH-CAM the lowest such bond that we found in the perfect crystal, calculated likewise, has its own level (+2/0) 1.52 eV above the valence-band top. The defect's state in DD-RSH-CAM lies 1.46 eV higher than it would with such holes in such bonds far away (by that bond's energy in the first supercell), so that method counts no charge from +5 up. Whether a charge more positive than +4 is stable isn't known.", "At each structure's end our DFT code searched for a lower electronic state, with the net spin free. The atoms were held in that search, so it can miss a state that is lower only once they have moved. At a charge of +5 the state that counts is that search's, with opposed moments and no net spin, and lies 0.09 eV below the state with no net spin from which the search began, which is part of its gain on relaxing.", "At a charge of +5 the defect was also relaxed from the structure and spin that it has in HSE06, which gave no clearly lower state that it holds tightly. Last, this hybrid relaxed the defect straight from each supplied structure. At +1 that gave the state that counts, whose gain on relaxing is from there.", "With r²SCAN, VASP also relaxed the states that are stable or nearly so in a larger supercell, of 168 atoms whose images lie 12.8 Å apart, and corrected them likewise. That changed their energies by +0.44 eV at +4, +0.19 eV at +3, +0.12 eV at +2, +0.03 eV at +1, +0.04 eV at 0 and +0.05 eV at −1. One more state was run in that cell, but at a charge of +5, not every run there finished and came to rest, so its energy is less sure. DD-RSH-CAM wasn't run in that cell, and its energies at those charges are given the same changes. A still larger cell might move a level by up to as much again, either way. Any other charge takes the change of the nearest one that was repeated.", "As the Fermi level rises through the gap, the defect's charge seems to go from +5 to +4, then +3, then +2, then +1, then −1. (+5/+4) isn't settled, and came out 0.28 eV above the valence-band top and 4.54 eV below the conduction-band bottom. (+4/+3) lies 1.38 eV above the valence-band top and 3.44 eV below the conduction-band bottom. (+3/+2) lies 1.86 eV above the valence-band top and 2.96 eV below the conduction-band bottom. (+2/+1) lies 2.38 eV above the valence-band top and 2.44 eV below the conduction-band bottom. (+1/−1) lies 2.90 eV above the valence-band top and 1.92 eV below the conduction-band bottom. It takes more than one electron at once (negative U), and there the charge 0 lies 0.68 eV higher.", "Counting from the valence-band top, the study from r²SCAN's energies, in HSE06's gap of 4.1 eV, has (+5/+4) at 0.49 eV; (+4/+3) at 0.91 eV; (+3/+2) at 1.09 eV; (+2/+1) at 1.47 eV; (+1/−1) at 2.25 eV. That puts (+5/+4) 3.57 eV, (+4/+3) 3.15 eV, (+3/+2) 2.97 eV, (+2/+1) 2.60 eV and (+1/−1) 1.81 eV below HSE06's conduction-band bottom. Not all of that study's levels are settled.", "At a charge of −1, it has 2 Nb at 2.01 to 2.20 Å and 3 O at 2.20 Å. At a charge of +1, it has 2 Nb at 2.01 to 2.12 Å, and one O atom has moved 2.5 Å away from it, and two O have formed a bond of 1.43 Å. At a charge of +2, with one unpaired electron and 93% of the atoms' spin on two O, it has 2 Nb at 2.02 to 2.16 Å and 1 O at 2.44 Å, and one O atom has moved 2.1 Å away from it, and two O have formed a bond of 1.29 Å. At a charge of +4, with one unpaired electron and 92% of the atoms' spin on three O, it has 2 Nb at 2.02 to 2.15 Å, and one O atom has moved 2.4 Å away from it, and two O have formed a bond of 1.30 Å.", "The defect's own relaxation in DD-RSH-CAM gained 1.24 eV at +5, 0.89 eV at +4, 1.15 eV at +3, 0.25 eV at +2, 0.20 eV at +1, 0.43 eV at 0 and 0.27 eV at −1.", "That near the valence-band top, and at so high a charge, (+5/+4) may not lie in the gap at all, given the error of the correction for the cell's size. At a charge of +5 the correction for the cell's size is 0.9 eV. It takes the charge as a point, and hasn't been tested here at so high a charge, so what rests on that state is less sure than usual.", "The search can miss holes that are trapped on separate anions, and the hybrid was given a further start for them only where its notes say so, on one choice of atoms. So a state with several holes may lie lower than any here, by some tenths of an eV or more, which would move or add levels on the valence band's side.", "At a charge of +4, some of the holes are in a bond between the host's own O atoms. In DD-RSH-CAM the lowest such bond that we found in the perfect crystal, calculated likewise, has its own level (+2/0) 1.52 eV above the valence-band top. To move two of the defect's holes into one far away would cost 0.21 eV at +4. The perfect crystal wasn't tried with several such bonds, which may attract each other, so a level at which a second one forms may still be the host's.", "At a charge of +5, +4, +3, +2 and +1 it has in effect taken one O's site in the first supercell, so the atom without a site is the host's."]}, "run_times": ["HSE06 single point, with a search for lower states, in our DFT code (70 atoms): 700 s on 8 vCPUs (Intel Xeon).", "HSE06 relaxation, with a search for lower states, in our DFT code, 11 runs (70 to 71 atoms): 254 to 3,293 s each on 8 vCPUs (AMD EPYC, Intel Xeon).", "HSE06 band edges of the host in our DFT code (14 atoms): 23 s on 16 vCPUs (AMD EPYC).", "HSE06 relaxation of the host's own cell in our DFT code (14 atoms): 71 s on 8 vCPUs (AMD EPYC).", "HSE06 band edges of the host in our DFT code (14 atoms): 105 s on 8 vCPUs (Intel Xeon).", "DD-RSH-CAM single point, with a search for lower states, in our DFT code (70 atoms): 759 s on 8 vCPUs (Intel Xeon).", "DD-RSH-CAM relaxation, with a search for lower states, in our DFT code, 11 runs (70 to 71 atoms): 1,022 to 4,486 s each on 8 vCPUs (AMD EPYC, Intel Xeon).", "DD-RSH-CAM band edges of the host in our DFT code (14 atoms): 26 s on 16 vCPUs (AMD EPYC).", "DD-RSH-CAM relaxation of the host's own cell in our DFT code (14 atoms): 243 s on 8 vCPUs (Intel Xeon).", "DD-RSH-CAM band edges of the host in our DFT code (14 atoms): 176 s on 8 vCPUs (Intel Xeon).", "HSE06 relaxation, with a search for lower states, in our DFT code (71 atoms): 18 s on one H100.", "DD-RSH-CAM relaxation, with a search for lower states, in our DFT code (71 atoms): 28 s on one H100.", "HSE06 single point of a reference in our DFT code (2 atoms): 5 s on 8 vCPUs (AMD EPYC).", "r²SCAN single point, with a search for lower states, in our DFT code, 7 runs (70 to 71 atoms): 60 to 298 s each on 8 vCPUs (AMD EPYC, AMD EPYC 9755, Intel Xeon).", "r²SCAN single point of a reference in our DFT code (2 atoms): 5 s on 8 vCPUs (AMD EPYC).", "G₀W₀ of the host in our DFT code (14 atoms): 38 s on 16 vCPUs (Intel Xeon).", "G₀W₀ of a doped supercell in our DFT code, 2 runs (71 atoms): 103 to 115 s each on 16 vCPUs (AMD EPYC 9755, Intel Xeon)."]}